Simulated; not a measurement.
{"formula": "AcBi3S6", "space_group": "P2_1/m", "property": "point defect", "of": {"defect": "F on S's site", "site": ["S", "2e", 0.5745, 0.25, 0.8969]}, "method": {"name": "r²SCAN+rVV10 supercell at one k-point, searched from several starting structures in PBEsol, corrected for its size, and set against HSE06's band edges", "program": "VASP 6.6.1, with our DFT code for the band edges and the permittivity, and pydefect 0.10.1 for the correction", "known_error": "Twenty donors' levels were 0.15 eV from measured ones on average, but the seven deeper than 0.1 eV were 0.4 off and the worst 1.4; formation energies were 0.5 eV off for Schottky and Frenkel pairs, nearly all in halides, and a like calculation of neutral oxygen vacancies was 0.8 eV off."}, "notes": ["Only the nearest neighbours are listed, so longer bonds may be left out.", "The remaining notes are on the crystal's structure and ground state.", "Without spin–orbit coupling, the gap in r²SCAN+rVV10 of a compound of Pb, Bi or Po can be far wider than the real one, as it is in PbTe and Bi₂Te₃.", "With spin–orbit coupling a gap in r²SCAN+rVV10 is usually too narrow, so it needn't be nearer the real one than the gap without."], "caution": "Some of these results are doubtful; see the notes after them.", "values": {"host_band_gap_eV": 2.04, "stable_charges": [1, -1], "further_charges_may_be_stable": true, "transition_levels": [{"charges": "+1/-1", "above_valence_band_eV": 1.73, "below_conduction_band_eV": 0.31}], "formation_energy_with_fermi_level_at_valence_band_top_eV": {"+1": -0.04, "-1": 3.42}, "formation_energy_with_fermi_level_in_mid_gap_eV": 0.98, "growth_for_these_energies": {"favours_the_defect": "most", "chemical_potentials_from_elements_at_0_K_eV": {"F": -4.59, "S": -0.76}, "in_equilibrium_with": ["elemental Bi", "solid Bi₂S₃ from the Materials Project", "solid AcSF (structure by analogy)"]}}, "structure": {"cell": {"a": 11.604, "b": 4.088, "c": 11.766, "beta": 107.63}, "sites": [["Bi", "2e", 0.0551, 0.25, 0.1645], ["Bi", "2e", 0.3445, 0.25, 0.9042], ["Bi", "2e", 0.814, 0.25, 0.5206], ["Ac", "2e", 0.4545, 0.25, 0.3059], ["S", "2e", 0.0256, 0.25, 0.3835], ["S", "2e", 0.0996, 0.25, 0.9259], ["S", "2e", 0.3816, 0.25, 0.5353], ["S", "2e", 0.5745, 0.25, 0.8969], ["S", "2e", 0.6994, 0.25, 0.2486], ["S", "2e", 0.7572, 0.25, 0.7247]], "relaxed_in": "r²SCAN+rVV10", "starting_structure": "a calculated one from the Open Quantum Materials Database"}, "ground_state": {"method": "r²SCAN+rVV10", "program": "our DFT code", "energy_above_hull_meV_per_atom": 0, "magnetic_order": "none"}, "notes_on_the_results": {"notes": ["Charges from +1 to −1 were calculated, in a supercell of 60 atoms whose images lie 11.6 Å apart. There, at one mean-value k-point, away from Γ, VASP relaxed 13 defect structures with PBEsol, and then, with r²SCAN+rVV10, the best at each charge that the defect held. A relaxation stops, often at its first step in the second functional, once it is predicted to gain under 4 meV more in the first or 8 meV in the second, and that gain is counted. One that runs out of steps may have up to 50 meV left. The size correction (after Kumagai and Oba) uses a static permittivity of 22 to 51 by axis. Of three sites it is on the one that is lowest at a charge of +1, by 0.13 and 0.36 eV in PBEsol. Its other charges were started only there, and on another site its levels may differ. Of the six sites that S has, only three were calculated.", "Aligned by the mean electrostatic potential, HSE06's valence-band top lies 0.29 eV below r²SCAN+rVV10's, and its conduction-band bottom 0.11 eV above r²SCAN+rVV10's, whose gap is 1.64 eV with the supercell's settings. These values leave out spin–orbit coupling, which narrows the ground state's gap by 0.62 eV. Unless it is said below, a deep level stays put while those edges move, so its depth changes by that edge's shift.", "The level (+1/−1) is where those two charges cross, but the charge 0 may be stable between them, since the search for a trapped electron found only one that has at most a quarter of its orbital on any one atom, and whose depth this method can't give. The charge of −1 may not be stable at all, since the state at a charge of 0 may lie lower.", "At a charge of +1, it has 2 Ac at 2.51 Å and 1 Bi at 2.81 Å, where S had 3 Bi at 2.70 to 3.03 Å and 2 Ac at 3.08 Å (of which 2 Bi are now 3.68 Å away), and lies 0.8 Å off the site. At a charge of −1, it has 2 Ac at 2.42 Å, 1 Bi at 2.83 Å and 1 S at 2.93 Å, where S had 3 Bi at 2.70 to 3.03 Å and 2 Ac at 3.08 Å (of which 2 Bi are now 3.63 to 3.67 Å away), and lies 1.1 Å off the site.", "These further numbers aren't settled. A state at a charge of 0 isn't counted, since a carrier might trap itself more deeply. If it is counted, then by r²SCAN+rVV10's own states, at +1, 0 and −1, the metastable (+1/0) lies 0.09 eV below the conduction-band bottom. A carrier in a wide orbital is counted from its band edge there, and moves with it from r²SCAN to HSE06. The energy of an electron in a wide orbital depends on the cell. At its one k-point, the perfect crystal's lowest empty level lies 0.17 eV above the conduction-band bottom. At a charge of 0 the search for a trapped electron found one that is bound by 0.26 eV, but only 23% of it lies on its leading atom. The distortion that traps the electron costs 0.70 eV, so that its light would peak at 1.08 eV.", "F₂ is taken as no richer than at 1000 K and 1 bar, and all else is at 0 K. With the Fermi level less than 0.04 eV above the valence-band top its energy is below zero, so it would form until it had pushed the Fermi level back."]}, "run_times": {"this_property": ["Our DFT code, r²SCAN single point, 2 runs (20 atoms): 63 s (18 k-points) and 72 s (84 k-points) on 4 vCPUs (Intel Xeon).", "Our DFT code, r²SCAN single point with band energies, 3 runs (20 atoms, 18 k-points): from 47 s (bands at 35 k-points) to 75 s (bands at 67 k-points) on 4 vCPUs (Intel Xeon), summing to 3.2 min.", "Our DFT code, r²SCAN single point with band energies (20 atoms, 48 k-points, bands at 4 k-points): 26 s on 16 vCPUs (Intel Xeon).", "Our DFT code, HSE06 single point with band energies (20 atoms, 15 k-points, bands at 3 k-points): 1.9 min on 32 vCPUs (Intel Xeon).", "Our DFT code, r²SCAN DFPT Γ-point phonons, permittivity and Born charges with their ground state (20 atoms, 36 k-points, 144-point k-mesh for the field's response in a reduced basis): 36 min on 16 vCPUs (Intel Xeon).", "Our DFT code, r²SCAN DFPT permittivity and Born charges with their ground state (20 atoms, 120 k-points, 384-point k-mesh for the field's response in a reduced basis): 20 min on 16 vCPUs (Intel Xeon).", "pydefect, finite-size charge corrections, 18 runs: 2 to 3 s each on 4 vCPUs (AMD EPYC), summing to 44 s.", "Its runs, timed or not, include those on the perfect crystal, and any on an element, but not those behind its hull of competing phases."]}}